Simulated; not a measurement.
{"formula": "BaYAu2Ge2", "space_group": "P-3m1", "property": "plasma frequency and Fermi velocity", "method": {"name": "r²SCAN", "program": "The DFT code and BoltzTraP2 26.3.1", "known_error": "In our tests on 28 metals, its plasma frequencies missed the measured ones by 13% in the median and were mostly too high, most of all in the magnets Fe and FeSn, at 1.7 and 2.6 times the measured."}, "notes": ["BoltzTraP2 interpolated the bands from 429 irreducible k-points. The sums over the Fermi surface are at 300 K, without spin–orbit coupling. The plasma frequency is Drude's, unscreened. All electrons are taken to have one mean free path λ, which isn't calculated. Correlations that make electrons heavier are left out."], "values": {"plasma_frequency_eV": 3.21, "rms_fermi_velocity_1e5_m_per_s": 3.94, "resistivity_times_mean_free_path_1e-16_ohm_m2": 21.5, "lowest_plasma_frequency_eV": 3.17, "highest_plasma_frequency_eV": 3.3, "resistivity_times_mean_free_path_along_best_axis_1e-16_ohm_m2": 18.1, "resistivity_times_mean_free_path_along_worst_axis_1e-16_ohm_m2": 23.6}, "structure": {"cell": {"a": 4.507, "c": 8.295}, "sites": [["Ba", "1a", 0, 0, 0], ["Y", "1b", 0, 0, 0.5], ["Au", "2d", "1/3", "2/3", 0.3049], ["Ge", "2d", "1/3", "2/3", 0.7161]], "relaxed_in": "r²SCAN", "starting_structure": "a calculated one from the Alexandria database"}, "ground_state": {"method": "r²SCAN", "program": "dft", "energy_above_hull_meV_per_atom": 8, "magnetic_order": "none"}, "notes_on_the_results": {"notes": ["The plasma frequency is 3.17 eV in the ab plane and 3.30 along c, with a root mean square of 3.21. On their own k-mesh, these sums have 0.62 states per eV and atom at the Fermi level.", "The resistivity times λ is 23.6 × 10⁻¹⁶ Ω m² in the ab plane and 18.1 along c, with a harmonic mean of 21.5."]}, "run_times": {"this_property": ["r²SCAN single point with band energies, 2 runs (6 atoms, 375 k-points): 22 s (bands at 69 k-points) and 27 s (bands at 192 k-points) on 4 vCPUs (AMD EPYC).", "r²SCAN single point with band energies, 3 runs (6 atoms, 375 k-points): from 16 s (bands at 320 k-points) to 18 s (bands at 429 k-points) on 16 vCPUs (AMD EPYC), summing to 50 s.", "BoltzTraP2, band interpolation and Boltzmann transport, 3 runs (6 atoms, 6 bands): from 4 s (69 irreducible k-points) to 6 s (429 irreducible k-points) on 4 vCPUs (AMD EPYC), summing to 14 s.", "Together these used 18 vCPU-minutes."]}}